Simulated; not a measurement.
{"formula": "ZrAl4C4", "space_group": "P-3m1", "property": "relaxed structure and formation energy", "method": {"name": "r²SCAN", "program": "dft", "known_error": "On alloys and other crystals with few anions or none in our tests, it missed measured formation enthalpies by 0.05 eV per atom and volumes by 1.5% on average. Its competing phases and elements may have used any of our builds. Put on one zero, their energies agreed within 0.13 meV per atom in nine of ten, but about one magnetic run in fifty ended in another state."}, "notes": ["A learned potential took the relaxation's first steps, and DFT finished it. No distortion of lower symmetry was looked for, except any that an order of spins or orbitals brings, so the crystal may be unstable against one.", "The hull is built from a list of measured and predicted phases of these elements, in the same method. Most of those were relaxed by a learned potential and then loosely by DFT, which in a few left the potential's cell as it was.", "In our tests the cohesive energies of 22 transition metals missed by 0.4 eV per atom on average, and a compound carries its elements' errors in proportion.", "The states at the Fermi level are averaged over about 0.1 eV.", "A label such as Al1 counts that element's sites, in the structure's order.", "The formation energy is relative to ω-Zr (lower in r²SCAN than its usual form), fcc Al and graphite.", "Our list of phases has no other structure of this formula, so none was compared.", "The relaxed crystal is itself among the listed phases, one from the Materials Project."], "values": {"formation_energy_eV_per_atom": -0.394, "energy_above_hull_meV_per_atom": 18, "cohesive_energy_eV_per_atom": 6.01, "band_gap_eV": 0.0, "states_at_fermi_level_per_eV_per_atom": 0.14, "unenhanced_sommerfeld_coefficient_mJ_per_K2_per_mol_of_atoms": 0.32, "density_g_per_cm3": 3.86, "volume_Å3_per_atom": 11.81, "magnetic_order": "none", "dimensions_of_bonding": 3, "is_polar": false, "nearest_neighbours_Å": {"Al–C": 1.92, "Zr–C": 2.36}, "neighbours": {"Zr": "6 C (3 at 2.36 and 3 at 2.38 Å), 3 Al at 3.00 Å and 9 Zr (3 at 3.33 and 6 at 3.34 Å) [ZrC₆ octahedron]", "Al1": "4 C (1 at 1.94 and 3 at 2.13 Å), 3 Al at 2.97 Å and 3 Zr at 3.00 Å [AlC₄ tetrahedron, angles 103 to 115°]", "Al2 and Al4": "4 C at 1.95 to 2.18 Å and 3 Al at 2.66 Å [AlC₄, with angles of 99, 100 and 117°]", "Al3": "4 C (1 at 1.92 and 3 at 2.17 Å) [AlC₄ tetrahedron, uneven bonds, angles 101 to 117°]", "C1": "6 Zr at 2.36 Å", "C2": "6 Al at 2.17 Å", "C3 and C4": "5 Al at 1.92 to 2.18 Å", "C5": "3 Al at 2.13 Å and 3 Zr at 2.38 Å"}, "lowest_mixture_of_other_formulas": [{"formula": "Zr2Al3C4", "space_group": "P6_3/mmc", "share_of_atoms": 0.5, "formation_energy_eV_per_atom": -0.609, "structure_is_from": "the Materials Project"}, {"formula": "Al4C3", "space_group": "R-3m", "share_of_atoms": 0.486, "formation_energy_eV_per_atom": -0.22, "structure_is_from": "the Materials Project"}, {"formula": "C", "share_of_atoms": 0.014}], "energy_above_that_mixture_meV_per_atom": 18}, "structure": {"cell": {"a": 3.34, "c": 21.992}, "sites": [["Zr", "2d", "1/3", "2/3", 0.0618], ["Al", "2c", 0, 0, 0.1662], ["Al", "2c", 0, 0, 0.3519], ["Al", "2d", "1/3", "2/3", 0.5452], ["Al", "2d", "1/3", "2/3", 0.7314], ["C", "1a", 0, 0, 0], ["C", "1b", 0, 0, 0.5], ["C", "2c", 0, 0, 0.2542], ["C", "2d", "1/3", "2/3", 0.6323], ["C", "2d", "1/3", "2/3", 0.8747]], "relaxed_in": "r²SCAN", "before_relaxation": {"source": "a calculated one from the Materials Project", "space_group": "P-3m1", "cell": {"a": 3.356, "c": 22.108}, "sites": [["Zr", "2d", "1/3", "2/3", 0.0614], ["Al", "2c", 0, 0, 0.1653], ["Al", "2c", 0, 0, 0.3515], ["Al", "2d", "1/3", "2/3", 0.545], ["Al", "2d", "1/3", "2/3", 0.7324], ["C", "1a", 0, 0, 0], ["C", "1b", 0, 0, 0.5], ["C", "2c", 0, 0, 0.2535], ["C", "2d", "1/3", "2/3", 0.6334], ["C", "2d", "1/3", "2/3", 0.8749]]}}, "notes_on_the_results": {"notes": ["Through its 6 C, Zr shares edges with 9 Zr and 3 Al, and corners with 3 Zr (Zr–C–Zr 180°) and 3 Al. Through its 4 C, Al1 shares edges with 3 Zr, and corners with 3 Zr and 10 Al (Al–C–Al 99 to 180°). Through their 4 C, Al2 and Al4 each share edges with 3 Al, and corners with 10 Al (Al–C–Al 99 to 180°). Through its 4 C, Al3 shares edges with 3 Al, and corners with 13 Al (Al–C–Al 100 to 180°).", "No moments survive from a start with parallel spins.", "It has no gap, as the valence and conduction bands overlap, by at least 0.49 eV."]}, "run_times": {"relaxation_and_ground_state": ["The learned potential PET-MAD, first guess at the structure, which DFT may not use (18 atoms): 15 s on 4 vCPUs (Intel Xeon).", "r²SCAN single point, 4 runs (18 atoms): from 6 s (49 k-points, spin-polarised) to 21 s (225 k-points, spin-polarised, light settings) on 4 vCPUs, summing to 58 s.", "r²SCAN relaxation (18 atoms, 225 k-points, 5 steps): 10 s on 4 vCPUs (Intel Xeon Platinum 8559C).", "r²SCAN single point with band energies, 3 runs (18 atoms, 288 k-points): from 10 s (bands at 16 k-points) to 49 s (bands at 349 k-points) on 4 vCPUs (Intel Xeon), summing to 81 s.", "Together these used 11 vCPU-minutes."]}}